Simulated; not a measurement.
{"formula": "BaMg2Al2N4", "space_group": "Cm", "property": "effective masses", "method": {"name": "r²SCAN without spin–orbit coupling or phonons, as the bare bands' conductivity masses, averaged over each edge's carriers at 300 K", "program": "The DFT code and BoltzTraP2 26.3.1", "known_error": "In our tests against HSE06 with spin–orbit coupling, r²SCAN's mean masses were 8% off for the electrons of 12 semiconductors and 13% off for the holes of nine, which were mostly too light."}, "notes": ["A carrier's mass is the harmonic mean over directions.", "The distance to the next band is the least at one k-point, among the states within 0.1 eV of the edge.", "Coordinates of k are in the reciprocal axes of the conventional cell.", "The remaining notes are on the crystal's structure and ground state.", "The gap in r²SCAN is typically 20 to 30% too narrow, by our tests."], "caution": "The crystal's structure or ground state is in some doubt; see the notes after the results.", "structure": {"cell": {"a": 11.581, "b": 3.387, "c": 8.254, "beta": 134.47}, "sites": [["Ba", "2a", 0, 0, 0], ["Mg", "2a", 0.1838, 0, 0.8214], ["Mg", "2a", 0.3785, 0, 0.5513], ["Al", "2a", 0.6459, 0, 0.4567], ["Al", "2a", 0.8155, 0, 0.1887], ["N", "2a", 0.2256, 0, 0.6176], ["N", "2a", 0.4151, 0, 0.2161], ["N", "2a", 0.6161, 0, 0.8714], ["N", "2a", 0.7601, 0, 0.357]], "relaxed_in": "r²SCAN", "starting_structure": "a calculated one, made by putting other elements into a structure from the Materials Project or the Crystallography Open Database and relaxing it with the learned potential PET-OMat"}, "values": {"electron_mass_mₑ": 0.67, "electron_masses_by_direction_mₑ": {"along b": 0.29, "along c": 1.8, "normal to the bc plane": 2.3}, "electron_density_of_states_mass_mₑ": 1.1, "effective_density_of_conduction_states_at_300_K_per_cm3": 2.8e+19, "conduction_bottom_at": "zone-boundary point k = (1, 0, 0)", "distance_to_the_next_conduction_band_eV": 0.3, "hole_mass_mₑ": 1.5, "hole_masses_by_direction_mₑ": {"at 11° from c": 1.2, "at 11° from the normal to the bc plane": 1.5, "along b": 2.1}, "hole_density_of_states_mass_mₑ": 2.4, "effective_density_of_valence_states_at_300_K_per_cm3": 9e+19, "valence_top_at": "near k = (0, 0.19, 0)", "distance_to_the_next_valence_band_eV": 0.19}, "ground_state": {"method": "r²SCAN", "program": "dft", "energy_above_hull_meV_per_atom": 6, "magnetic_order": "none"}, "notes_on_the_results": {"notes": ["The remaining notes are on the crystal's structure and ground state.", "The crystal lies 6 meV per atom above another structure of this formula, one from our own calculations in space group P4/m."]}, "run_times": {"this_property": ["r²SCAN single point with band energies (9 atoms, 81 k-points, bands at 148 k-points): 19 s on 4 vCPUs (AMD EPYC).", "r²SCAN single point with band energies, 4 runs (9 atoms, 81 k-points): from 6 s (bands at 254 k-points) to 9 s (bands at 320 k-points) on 16 vCPUs (AMD EPYC), summing to 31 s.", "BoltzTraP2, band interpolation and Boltzmann transport (9 atoms, 5 bands, 656 irreducible k-points): 14 s on 4 vCPUs (AMD EPYC).", "Together these used 10 vCPU-minutes."]}}